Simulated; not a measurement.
{"formula": "Nb4Au2CN", "space_group": "P-3m1", "property": "orbital make-up of the electronic states", "method": {"name": "r²SCAN, with Löwdin's projections of the states", "program": "our DFT code", "known_error": "In our tests on 61 crystals, our DFT code and VASP agreed within 0.05 eV on a centre and 1 point on a share nine times in ten, but another choice of orbitals often changes a share by 10 to 60% of itself, and typically moves a centre by 0.1 eV, or by 0.3 for an early metal's d and 0.7 for a metal's p."}, "notes": ["Our DFT code projects the states on free atoms' orbitals, made orthogonal by Löwdin's method, and our own script averages over energy, so counts and shares are approximate.", "A shell's centre is the mean energy of the middle 80% of its filled states, over all its element's atoms, and its marks are the means around their 10% and 90% points. Its count includes its share of the bonds, so a formally empty shell has one too.", "What a shell has below the lowest energy that is counted, as in the 2s bands of N, O and F, is left out, so its count can be short.", "Energies are from the Fermi level, and states are counted down to −12 eV. A shell may have gaps between its marks, so its centre is a mean and needn't be a level. Weight in a distant band can pull a mark far out, and the centre too.", "Densities of states are of both spins, and are converged to about 5%, except beside narrow peaks and in dips. Those at the Fermi level are averaged over about 0.1 eV, so beside a steep edge they take in its tail.", "The rest of the states lies in shells that aren't named, such as most elements' outer s, or in no orbital, as between the atoms. Most metals' empty p shells aren't projected on, so their neighbours' counts and shares take in part of that weight.", "These states are calculated without spin–orbit coupling, which would split Au 5d."], "values": {"filled_shells": {"Nb 4d": {"electrons_per_atom": 4.0, "centre_eV": -3.13, "lower_mark_eV": -6.9, "upper_mark_eV": -0.5}, "Au 5d": {"electrons_per_atom": 9.5, "centre_eV": -4.71, "lower_mark_eV": -5.8, "upper_mark_eV": -2.9}, "C 2p": {"electrons_per_atom": 3.2, "centre_eV": -4.57, "lower_mark_eV": -6.1, "upper_mark_eV": -3.2}, "N 2p": {"electrons_per_atom": 4.0, "centre_eV": -6.64, "lower_mark_eV": -7.7, "upper_mark_eV": -4.5}}, "states_at_the_fermi_level_per_eV_per_atom": 0.49, "mean_states_per_eV_per_atom_in_ranges_from_the_fermi_level": {"−1.5 to 0 eV": 0.65, "−0.3 to 0 eV": 0.58, "0 to 0.3 eV": 0.46, "0 to 1.5 eV": 0.54}, "shares_at_the_fermi_level_percent": {"Nb 4d": 72, "Au 5d": 9, "N 2p": 3, "C 2p": 2, "the rest": 13}, "states_at_the_fermi_level_per_eV_per_atom_of_its_element": {"Nb 4d": 0.71, "Au 5d": 0.17, "C 2p": 0.089, "N 2p": 0.13}}, "structure": {"cell": {"a": 3.175, "c": 13.621}, "sites": [["Nb", "2d", "1/3", "2/3", 0.0867], ["Nb", "2d", "1/3", "2/3", 0.4171], ["Au", "2d", "1/3", "2/3", 0.7471], ["C", "1a", 0, 0, 0], ["N", "1b", 0, 0, 0.5]], "relaxed_in": "r²SCAN", "starting_structure": "a calculated one from the Open Quantum Materials Database"}, "ground_state": {"method": "r²SCAN", "program": "our DFT code", "energy_above_hull_meV_per_atom": 62, "magnetic_order": "none"}, "notes_on_the_results": {"notes": ["Within 1.5 eV of the Fermi level the density of states, per eV and atom and averaged over about 0.1 eV, is highest (1.00) at −1.30 eV. It stays above half of that from −1.58 to −0.68 eV, which reaches beyond those 1.5 eV. Within 1.5 eV of the Fermi level it is lowest (0.32) at −0.55 eV."]}, "run_times": {"this_property": ["Our DFT code, r²SCAN single point with density of states (8 atoms, 507 k-points, 2,880-point k-mesh for the density of states): 15 s on 16 vCPUs (AMD EPYC)."]}}